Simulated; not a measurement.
{"formula": "YCo2RhSi2", "space_group": "Imma", "property": "surface energy and work function", "of": {"face": "(1 1 0)", "termination": "half a plane of Rh, with Si at 0.38 Å beneath it as cut"}, "method": {"name": "r²SCAN on a slab", "program": "dft", "known_error": "In our r²SCAN tests, work functions were 0.2 eV too low on average and up to 0.7 (37 faces of 16 crystals), and five elements' mean surface energies within 21% of measurement; compounds' are untested."}, "notes": ["The slab has no spin, so any moment that Co would take up at the face is left out.", "The surface stress is rough: in our test on one face of a metal, it went from 0.8 to 1.9 N/m with the mesh and the thickness.", "The cut leaves half of one plane on each side, and a face that ends in a whole plane can have very different values.", "The slab is bare and stoichiometric. A learned potential (PET-OMat) chose its cut and starting positions, from which r²SCAN relaxed it. A reconstruction may have been missed, and no other thickness was tried.", "The remaining notes are on the crystal's structure and ground state.", "r²SCAN puts the magnetic metals Cr, Fe and Co too low in energy beside many of their compounds, so one that has been made can seem unstable, most of all where that element is among its competing phases."], "values": {"surface_energy_J_per_m2": 2.37, "work_function_eV": 4.39, "tensile_surface_stress_averaged_over_directions_N_per_m": 2.0, "outer_atoms_move_out_from_slab_middle_A": {"Rh": -0.26}}, "structure": {"cell": {"a": 6.854, "b": 9.418, "c": 5.237}, "sites": [["Y", "4e", 0, 0.25, 0.7184], ["Co", "8f", 0.2799, 0, 0], ["Rh", "4c", 0.25, 0.25, 0.25], ["Si", "8h", 0, 0.0687, 0.2022]], "relaxed_in": "r²SCAN", "starting_structure": "a calculated one, made by putting other elements into a structure from the Materials Project or the Crystallography Open Database and relaxing it with the learned potential PET-OMat", "slab": {"atoms": 48, "thickness_A": 11.1, "surface_cell": {"a": 6.39, "b": 9.78, "gamma": 77.7}}}, "ground_state": {"method": "r²SCAN", "program": "dft", "energy_above_hull_meV_per_atom": 19, "magnetic_order": "none"}, "notes_on_the_results": {"notes": ["The cut breaks 13.1 Co–Si (2.26 to 2.28 Å), 13.1 Y–Co (3.02 to 3.38 Å), 6.6 Co–Rh (2.70 Å), 6.6 Rh–Si (2.43 Å), 6.6 Y–Rh (2.99 to 3.27 Å), 6.6 Y–Si (3.03 Å), 3.3 Si–Si (2.48 Å) and 3.3 Y–Y (3.44 Å) bonds per nm², for the two new faces together.", "Another cut of this face gives 2.38 J/m², as the mean of its two sides."]}, "run_times": {"this_property": ["The learned potential PET-OMat, first guess at the structure, which DFT may not use (12 atoms): 9 s on 4 vCPUs (Intel Xeon).", "The learned potential PET-OMat, screening and relaxations of candidate slabs, 3 runs (at most 112 atoms): from 35 s (1 face) to 6.0 min (12 faces) on 16 vCPUs, summing to 7.8 min.", "r²SCAN relaxation in a fixed cell, 5 runs (cell with vacuum): from 74 s (36 atoms, 42 k-points, 4 steps) to 3.1 min (72 atoms, 24 k-points, 6 steps) on 16 vCPUs (Intel Xeon), summing to 9.4 min.", "r²SCAN single point, 10 runs: from 48 s (12 atoms, 1,188 k-points) to 3.4 min (72 atoms, 48 k-points, cell with vacuum) on 16 vCPUs (Intel Xeon), summing to 18 min.", "Together these used 9.4 vCPU-hours.", "These runs were for 5 cuts of its faces together."]}}